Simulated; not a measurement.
{"formula": "Ga7AlSb8", "space_group": "F-43m", "property": "point defect", "of": {"defect": "Ga vacancy", "site": ["Ga", "4a", 0, 0, 0]}, "method": {"name": "HSE06 supercell at one k-point, with the atoms relaxed from where r²SCAN+rVV10 left them after a search in PBEsol, and corrected for its size, with r²SCAN+rVV10's changes of energy in a larger supercell of 128 atoms", "program": "VASP 6.6.1, with our DFT code for the band gap and the permittivities, and pydefect 0.10.1 for the correction", "known_error": "This sort of defect wasn't checked systematically, but donors' levels deeper than 0.1 eV were 0.3 eV from measured ones on average, and anion vacancies' 0.5 eV; those tests had no larger supercell and no relaxation in the hybrid."}, "notes": ["A shallow level's depth isn't the hybrid's own, since the model takes its mass and permittivity from the study in r²SCAN.", "The remaining notes are on the crystal's structure and ground state.", "Without spin–orbit coupling, a narrow gap in r²SCAN+rVV10 of a compound of Sb, Te, Hg or Tl can be too wide as well as too narrow.", "With spin–orbit coupling a gap in r²SCAN+rVV10 is usually too narrow, so it needn't be nearer the real one than the gap without."], "caution": "Some of these results are doubtful; see the notes after them.", "structure": {"cell": {"a": 12.222}, "sites": [["Ga", "4a", 0, 0, 0], ["Ga", "24g", 0.0002, 0.25, 0.25], ["Al", "4b", 0.5, 0.5, 0.5], ["Sb", "16e", 0.3746, 0.3746, 0.3746], ["Sb", "16e", 0.875, 0.875, 0.875]], "relaxed_in": "r²SCAN+rVV10", "starting_structure": "an ordered model of a disordered alloy, made by putting other elements into a structure from the Materials Project or the Crystallography Open Database and relaxing it with the learned potential PET-OMat"}, "values": {"host_band_gap_eV": 0.93, "stable_charges": [0, -1, -3], "further_charges_may_be_stable": true, "transition_levels": [{"charges": "0/-1", "above_valence_band_eV": 0.02, "below_conduction_band_eV": 0.91, "kind": "shallow acceptor"}, {"charges": "-1/-3", "above_valence_band_eV": 0.65, "below_conduction_band_eV": 0.28}]}, "ground_state": {"method": "r²SCAN+rVV10", "program": "our DFT code", "energy_above_hull_meV_per_atom": 1, "magnetic_order": "none"}, "notes_on_the_results": {"notes": ["Charges from +1 to −3 were calculated, in a supercell of 64 atoms whose images lie 12.2 Å apart. There, at one mean-value k-point, away from Γ, VASP relaxed 33 defect structures with PBEsol, and then, with r²SCAN+rVV10, the best at each charge that the defect held. A relaxation stops, often at its first step in the second functional, once it is predicted to gain under 4 meV more in the first or 8 meV in the second, and that gain is counted. One that runs out of steps may have up to 50 meV left. The size correction (after Kumagai and Oba) uses a static permittivity of 15.6. Each of two sites of Ga had its own search through the charges. The numbers here are for the site Ga1, on which the defect costs least in r²SCAN+rVV10, to within 0.1 eV, in mid-gap.", "VASP then relaxed the perfect cell and two of the defect's structures in HSE06, on the same lattice but without dispersion forces. The perfect cell's atoms hardly moved. The valence-band top is the perfect cell's highest level, moved by r²SCAN's step from its k-point to the true top, and the gap of 0.9 eV is HSE06's by our DFT code. These values leave out spin–orbit coupling, which narrows the ground state's gap by 0.21 eV.", "With r²SCAN+rVV10, VASP also relaxed the states that are stable or nearly so in a larger supercell, of 128 atoms whose images lie 17.3 Å apart, and corrected them likewise. That changed their energies by −1.05 eV at −1 and +0.04 eV at −3. HSE06 wasn't run in that cell, and its energies at those charges are given the same changes. A still larger cell might move a level by up to as much again, either way.", "As the Fermi level rises through the gap, the defect's charge goes from 0 to −1, then −3. (0/−1) is shallow: no deeper state of its hole was found, and a hydrogen-like model with a calculated band mass of 0.34 free-electron masses binds it by roughly 0.019 eV. (−1/−3) lies 0.65 eV above the valence-band top and 0.28 eV below the conduction-band bottom. It takes more than one electron at once, and there the charge −2 lies at most 0.28 eV higher (which is what a free electron adds to the charge of −1), so the size of any negative U isn't known. No positive state was found to be stable in the gap.", "Counting from the valence-band top, the study from r²SCAN+rVV10's energies, in the same gap, has (0/−1) shallow, about 0.019 eV from the valence-band top by a hydrogen-like model; (−1/−3) at 0.55 eV.", "At a charge of −3, its 4 nearest Sb (at first 2.65 Å away) move about 0.35 Å inwards. At a charge of −1, one Sb atom nearby moves 2.3 Å, into the empty site, and then has 3 Sb at 2.84 to 2.88 Å and 1 Ga at 3.40 Å.", "The defect's own relaxation in HSE06 gained 0.05 eV at −1 and 0.01 eV at −3.", "At a charge of −1 or above, the vacancy's holes can bond the anions around it in many ways. So further starting structures brought those anions together, or moved one towards the empty site. The most promising new structures, if any, were also relaxed in r²SCAN+rVV10, and count where it finds them clearly lower. A still lower one isn't ruled out. That near the conduction-band bottom, and at so high a charge, (−1/−3) may not lie in the gap at all, given the error of the correction for the cell's size.", "The levels on the other site are only for information, and are from r²SCAN+rVV10's energies in the first supercell, counted from HSE06's valence-band top. On Ga2 it costs 0.05 eV more in mid-gap, and has (0/−1) shallow, about 0.019 eV from the valence-band top by a hydrogen-like model; (−1/−2) shallow, about 0.076 eV from the valence-band top by a hydrogen-like model; (−2/−3) shallow, about 0.17 eV from the valence-band top by a hydrogen-like model.", "At a charge of −1 it has in effect become Sb on Ga's site beside a vacancy of Sb. No barrier to that change was calculated, so a plain vacancy may persist, with other levels. At a charge of −1 the larger supercell changed the energy by far more than is usual, so the two cells may have relaxed to different structures, and the energies and levels there are less sure. Only the nearest neighbours are listed, so longer bonds may be left out. An element's sites are numbered in the order in which the structure lists them."]}, "run_times": {"this_property": ["Our DFT code, r²SCAN single point, 2 runs (16 atoms): 11 s (3×3×3 k-mesh) and 19 s (5×5×5 k-mesh) on 4 vCPUs (AMD EPYC).", "Our DFT code, r²SCAN single point with band energies (16 atoms, 4×4×4 k-mesh, bands at 32 k-points): 13 s on 16 vCPUs (AMD EPYC).", "Our DFT code, r²SCAN single point with band energies, 3 runs (16 atoms, 4×4×4 k-mesh): from 15 s (bands at 4 k-points) to 25 s (bands at 11 k-points) on 4 vCPUs (AMD EPYC), summing to 61 s.", "Our DFT code, HSE06 single point with band energies (16 atoms, 4×4×4 k-mesh, bands at 1 k-point): 1.8 min on 16 vCPUs (AMD EPYC).", "Our DFT code, r²SCAN DFPT Γ-point phonons, permittivity and Born charges with their ground state (16 atoms, 5×5×5 k-mesh, further k-points of its own for the field's response): 2.7 min on 16 vCPUs (AMD EPYC).", "pydefect, finite-size charge corrections, 39 runs: 2 to 3 s each on 4 vCPUs, summing to 89 s.", "Its runs, timed or not, include those on the perfect crystal, and the semilocal search for the defect's structures."]}}